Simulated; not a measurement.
{"formula": "TlAgPbAs2S5", "space_group": "P-1", "property": "orbital make-up of the electronic states", "method": {"name": "r²SCAN+rVV10, with Löwdin's projections of the states", "program": "our DFT code", "known_error": "In our tests on 61 crystals, our DFT code and VASP agreed within 0.05 eV on a centre and 1 point on a share nine times in ten, but another choice of orbitals often changes a share by 10 to 60% of itself, and typically moves a centre by 0.1 eV, or by 0.3 for an early metal's d and 0.7 for a metal's p."}, "notes": ["Our DFT code projects the states on free atoms' orbitals, made orthogonal by Löwdin's method, and our own script averages over energy, so counts and shares are approximate.", "A shell's centre is the mean energy of the middle 80% of its filled states, over all its element's atoms, and its marks are the means around their 10% and 90% points. Its count includes its share of the bonds, so a formally empty shell has one too.", "The shares of the highest filled and the lowest empty state are means over any states that are degenerate with them. Those within 0.3 eV can differ, since a flatter band nearby can outweigh that state.", "The rest of the states lies in shells that aren't named, such as most elements' outer s, or in no orbital, as between the atoms. Most metals' empty p shells aren't projected on, so their neighbours' counts and shares take in part of that weight.", "These states are calculated without spin–orbit coupling, which would split Pb 6p and Tl 6p.", "The remaining notes are on the crystal's structure and ground state.", "r²SCAN+rVV10 puts Cu's and Ag's filled d levels too high, so such a compound's gap is typically 0.6 to 1.1 eV too narrow, and can close."], "structure": {"cell": {"a": 7.838, "b": 8.058, "c": 9.126, "alpha": 64.81, "beta": 74.83, "gamma": 66.86}, "sites": [["Tl", "2i", 0.1973, 0.3558, 0.3671], ["Ag", "2i", 0.3931, 0.7433, 0.4092], ["Pb", "2i", 0.2527, 0.0358, 0.906], ["As", "2i", 0.0459, 0.8835, 0.6923], ["As", "2i", 0.391, 0.4651, 0.8638], ["S", "2i", 0.1206, 0.8457, 0.2543], ["S", "2i", 0.1283, 0.6783, 0.9524], ["S", "2i", 0.2802, 0.4287, 0.6786], ["S", "2i", 0.3199, 0.9363, 0.5887], ["S", "2i", 0.3701, 0.2, 0.0841]], "relaxed_in": "r²SCAN+rVV10", "starting_structure": "a calculated one from the Materials Project"}, "values": {"filled_shells": {"Tl 6s": {"electrons_per_atom": 1.9, "centre_eV": -4.25, "lower_mark_eV": -5.8, "upper_mark_eV": -1.1}, "Tl 6p": {"electrons_per_atom": 1.0, "centre_eV": null, "lower_mark_eV": null, "upper_mark_eV": -0.8}, "Ag 4d": {"electrons_per_atom": 9.8, "centre_eV": -3.03, "lower_mark_eV": -4.2, "upper_mark_eV": -1.2}, "Pb 6s": {"electrons_per_atom": 2.0, "centre_eV": -6.83, "lower_mark_eV": -9.2, "upper_mark_eV": -1.4}, "Pb 6p": {"electrons_per_atom": 1.5, "centre_eV": null, "lower_mark_eV": null, "upper_mark_eV": -1.1}, "As 4s": {"electrons_per_atom": 1.7, "centre_eV": -10.49, "lower_mark_eV": -15.1, "upper_mark_eV": -2.7}, "As 4p": {"electrons_per_atom": 2.8, "centre_eV": null, "lower_mark_eV": null, "upper_mark_eV": -1.4}, "S 3p": {"electrons_per_atom": 4.6, "centre_eV": -2.53, "lower_mark_eV": -6.1, "upper_mark_eV": -0.5}}, "shares_within_0.3_eV_of_the_valence_band_top_percent": {"S 3p": 72, "Ag 4d": 10, "Pb 6s": 5, "As 4p": 4, "As 4s": 3, "Tl 6s": 2, "Tl 6p": 1, "Pb 6p": 1, "the rest": 3}, "shares_within_0.3_eV_of_the_conduction_band_bottom_percent": {"As 4p": 30, "S 3p": 27, "Pb 6p": 13, "Tl 6p": 12, "As 4s": 4, "Ag 4d": 1, "Pb 6s": 1, "Tl 6s": 1, "the rest": 11}, "shares_of_the_highest_filled_state_percent": {"S 3p": 72, "Pb 6s": 7, "Ag 4d": 7, "As 4s": 4, "As 4p": 4, "Tl 6p": 2, "Tl 6s": 2, "Pb 6p": 1, "the rest": 2}, "shares_of_the_lowest_empty_state_percent": {"As 4p": 30, "S 3p": 24, "Pb 6p": 15, "Tl 6p": 14, "As 4s": 4, "Pb 6s": 1, "Tl 6s": 1, "the rest": 12}}, "ground_state": {"method": "r²SCAN+rVV10", "program": "our DFT code", "energy_above_hull_meV_per_atom": 0, "magnetic_order": "none"}, "notes_on_the_results": {"notes": ["Part of Tl 6p lies far down, among the s bands, which pull its lower mark down to −13.4 eV, and can pull its centre too, which comes out at −4.36 eV, so neither is given as a value.", "Part of Pb 6p lies far down, among the s bands, which pull its lower mark down to −12.9 eV, and can pull its centre too, which comes out at −3.93 eV, so neither is given as a value.", "Part of As 4p lies far down, among the s bands, which pull its lower mark down to −12.5 eV, and can pull its centre too, which comes out at −4.67 eV, so neither is given as a value.", "Energies are from the valence-band top, and states are counted down to −12 eV, or −17 for Tl 6s, Tl 6p, Pb 6s, Pb 6p, As 4s, As 4p and S 3p. A shell may have gaps between its marks, so its centre is a mean and needn't be a level. Weight in a distant band can pull a mark far out, and the centre too."]}, "run_times": {"this_property": ["Our DFT code, r²SCAN+rVV10 single point with density of states (20 atoms, 48 k-points, 448-point k-mesh for the density of states): 1.9 min on 16 vCPUs (Intel Xeon)."]}}